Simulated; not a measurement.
{"formula": "Ni2PdSb6", "space_group": "P-31m", "property": "plasma frequency and Fermi velocity", "method": {"name": "r²SCAN", "program": "The DFT code and BoltzTraP2 26.3.1", "known_error": "In our tests on 28 metals, its plasma frequencies missed the measured ones by 13% in the median and were mostly too high, most of all in the magnets Fe and FeSn, at 1.7 and 2.6 times the measured."}, "notes": ["BoltzTraP2 interpolated the bands from 860 irreducible k-points. The sums over the Fermi surface are at 300 K, without spin–orbit coupling. The plasma frequency is Drude's, unscreened. All electrons are taken to have one mean free path λ, which isn't calculated. Correlations that make electrons heavier are left out."], "values": {"plasma_frequency_eV": 3.63, "rms_fermi_velocity_1e5_m_per_s": 5.56, "resistivity_times_mean_free_path_1e-16_ohm_m2": 22.5, "lowest_plasma_frequency_eV": 3.28, "highest_plasma_frequency_eV": 4.25, "resistivity_times_mean_free_path_along_best_axis_1e-16_ohm_m2": 17.9, "resistivity_times_mean_free_path_along_worst_axis_1e-16_ohm_m2": 25.8}, "structure": {"cell": {"a": 6.706, "c": 5.11}, "sites": [["Ni", "2c", "1/3", "2/3", 0], ["Pd", "1b", 0, 0, 0.5], ["Sb", "6k", 0.363, 0, 0.2648]], "relaxed_in": "r²SCAN", "starting_structure": "a calculated one from the Alexandria database"}, "ground_state": {"method": "r²SCAN", "program": "dft", "energy_above_hull_meV_per_atom": 20, "magnetic_order": "none"}, "notes_on_the_results": {"notes": ["The plasma frequency is 3.28 eV in the ab plane and 4.25 along c, with a root mean square of 3.63. On their own k-mesh, these sums have 0.36 states per eV and atom at the Fermi level.", "The resistivity times λ is 25.8 × 10⁻¹⁶ Ω m² in the ab plane and 17.9 along c, with a harmonic mean of 22.5."]}, "run_times": {"this_property": ["r²SCAN single point with band energies (9 atoms, 288 k-points, bands at 56 k-points): 24 s on 4 vCPUs (AMD EPYC).", "r²SCAN single point with band energies, 6 runs (9 atoms, 288 k-points): from 13 s (bands at 146 k-points) to 25 s (bands at 320 k-points) on 16 vCPUs (AMD EPYC), summing to 2.0 min.", "BoltzTraP2, band interpolation and Boltzmann transport, 4 runs (9 atoms): from 5 s (5 bands, 56 irreducible k-points) to 10 s (6 bands, 860 irreducible k-points) on 4 vCPUs (AMD EPYC), summing to 27 s.", "Together these used 35 vCPU-minutes."]}}